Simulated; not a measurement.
{"material": "ZnO with Na on 25% of the cation sites and Y on 25% of the cation sites, stress-free", "series": ["ZnO with 12 Na on cation sites and 12 X on cation sites, in a cell of 48 formula units, stress-free: the element X changes", "ZnO with n Na on cation sites and n Y on cation sites, in a cell of 48 formula units, stress-free: the number n changes"], "method": "Plane-wave PAW DFT in our DFT code, with static nuclei, in a neutral periodic cell of 48 formula units, Zn24Na12Y12O48. Structures were searched with the learned potential PET-MAD, which also proposed the steps, and relaxed on r²SCAN+rVV10's forces at the k-point (¼, ¼, ¼). Values in r²SCAN, PBEsol and LDA are each relaxed again in that functional, on its own lattice, and HSE06's are single points on the r²SCAN+rVV10 structures. Energies, gaps and charges are taken on four k-points that include Γ, after a search for lower electronic states, which also tries spin in the main method, and in the others if the gap is narrow. A gap is between the last filled and the first empty level there, a defect's included. The smooth cutoff is centred at 570 eV, or 510 eV in HSE06. The cell's size and c/a are free, and it keeps its hexagonal or cubic shape. The cations are in one fixed quasi-random arrangement. Coordinations are Hoppe's effective ones, with their weighted bond lengths. Rock salt and zinc blende have a quasi-random arrangement of their own. Two cells' levels are lined up by the mean electrostatic potential at their O atoms. There is no vibrational, surface or interface energy.", "known_errors": ["The checks against measurements give mean differences, for r²SCAN+rVV10 unless another method is named. Our marks were set beforehand. A value's is in brackets, and changes between compositions or stresses have to be within 50% of their size, with 80% going the right way.", "The lattice constant a, against AlScN and GaScN films: 0.8% off on 13 values (mark 1%); the changes are 31% off; 9 of 9 go the right way. This met our marks.", "The ratio c/a, against AlScN, AlBN, GaScN and ZnMgO films: 0.9% off on 20 values (mark 1.5%); the changes are 33% off; 12 of 12 go the right way. This met our marks.", "The HSE06 gap, against AlScN, AlBN, AlYN and ZnMgO films: 12% off on 13 values (mark 10%); the changes are 39% off; 7 of 8 go the right way. This missed our marks.", "The dopant's share past which rock salt is lower than wurtzite, against where it first appears in films: 33% off on 4 values (mark 25%). This missed our marks. It's 49% against 35 to 40% in AlScN, 37% against 58% in ZnMgO, and 19% against 30% in AlCrN.", "Other dopants weren't checked, nor the effects of vacancies or strain.", "VASP's r²SCAN+rVV10 differs by 1% on 7 energies (of 339 meV per formula unit on average).", "In undoped crystals, on 33 energies (of 350 meV per formula unit on average), the differences from the RPA are 3% for r²SCAN+rVV10, 5% for r²SCAN, 9% for PBEsol, 6% for LDA and 4% for HSE06.", "A doped cell's stress-free phases are searched twice, the second time harder. So a lower form may remain.", "Another quasi-random arrangement of the dopants changed 36 energies between phases by 5% on average, and 27 meV per formula unit at most."], "phases": {"wurtzite": {"search": "PET-MAD relaxed 27 starts, of which 0 kept this phase, and r²SCAN+rVV10 refined 2.", "not_found": "In r²SCAN+rVV10 it stayed polar, but distorted past our own limit of 0.40 Å rms. It ended with a mean buckling of 0.4 Å, 2 columns flat, and its atoms 0.47 Å rms sideways from their sites. That end lies at +96.9 meV per formula unit from the rock salt phase."}, "rock salt": {"search": "PET-MAD relaxed 59 starts, of which 59 kept this phase, and r²SCAN+rVV10 refined 3.", "r²SCAN+rVV10": {"a_A": 4.525, "volume_per_cation_site_A3": 23.17, "by_element": {"Zn": {"coordination": 4.8, "bond_A": 2.104, "bader_charge_e": 1.28}, "Y": {"coordination": 5.9, "bond_A": 2.254, "bader_charge_e": 2.17}, "Na": {"coordination": 5.6, "bond_A": 2.365, "bader_charge_e": 0.85}, "O": {"coordination": 5.0, "bond_A": 2.192, "bader_charge_e": -1.4}}}, "r²SCAN": {"a_A": 4.55}, "PBEsol": {"a_A": 4.544}, "LDA": {"a_A": 4.478}, "gap_eV": {"r²SCAN+rVV10": 2.67, "r²SCAN": 2.67, "PBEsol": 2.06, "LDA": 2.23, "HSE06": 3.8}}, "zinc blende": {"search": "PET-MAD relaxed 27 starts, of which 0 kept this phase, and r²SCAN+rVV10 refined 2.", "not_found": "In r²SCAN+rVV10 it distorted past our own limit of 0.40 Å rms. It ended 0.65 Å rms from that lattice's sites. That end lies at +185.3 meV per formula unit from the rock salt phase."}}, "r²SCAN+rVV10_structure_of_the_wurtzite_start's_end": {"cell_A": [[10.52, 0.0, 0.0], [0.0, 12.147, 0.0], [0.0, 0.0, 10.055]], "fractional_positions": {"Zn": "0.0301 0.0210 0.9845; 0.1752 0.2350 0.0002; 0.0608 0.0467 0.4940; 0.1527 0.2640 0.4809; 0.0043 0.1815 0.7499; 0.1642 0.4032 0.7522; 0.9681 0.6386 0.2631; 0.9816 0.4845 0.5220; 0.9659 0.6578 0.7330; 0.3509 0.1953 0.2629; 0.4977 0.4163 0.2575; 0.5151 0.2534 0.5210; 0.5381 0.9146 0.2481; 0.5433 0.9530 0.7513; 0.8307 0.2377 0.9923; 0.7020 0.9939 0.4895; 0.8309 0.2360 0.5069; 0.6840 0.1569 0.7541; 0.8152 0.3989 0.7452; 0.6522 0.4870 0.9970; 0.8660 0.8995 0.2630; 0.6660 0.4980 0.5073; 0.7990 0.7293 0.5060; 0.6589 0.6393 0.7714", "Na": "0.9910 0.1425 0.2243; 0.1667 0.3975 0.2129; 0.2086 0.0029 0.2203; 0.2050 0.9343 0.7476; 0.3765 0.0187 0.0062; 0.3824 0.0171 0.4633; 0.3180 0.1699 0.6982; 0.4890 0.4369 0.7224; 0.3188 0.5082 0.9662; 0.2415 0.6736 0.7655; 0.7337 0.9824 0.9877; 0.8115 0.7515 0.9624", "Y": "0.9881 0.4929 0.9618; 0.0779 0.8049 0.0397; 0.1095 0.7841 0.4627; 0.4950 0.2586 0.9452; 0.4721 0.7567 0.9493; 0.3093 0.6761 0.2213; 0.3112 0.4963 0.4818; 0.4718 0.7694 0.5481; 0.6395 0.1404 0.2255; 0.8282 0.3988 0.2518; 0.6591 0.6714 0.2238; 0.8969 0.9037 0.7069", "O": "0.0079 0.9583 0.1709; 0.1854 0.2107 0.1922; 0.9920 0.1829 0.4392; 0.1311 0.4222 0.4386; 0.0321 0.0346 0.6827; 0.1392 0.2652 0.6752; 0.9972 0.1745 0.9497; 0.1544 0.3949 0.9526; 0.9806 0.4976 0.1793; 0.1180 0.7339 0.2442; 0.9527 0.6394 0.4594; 0.1812 0.9456 0.4358; 0.9804 0.4911 0.7225; 0.0730 0.7811 0.6755; 0.9973 0.6640 0.9269; 0.1924 0.9375 0.9736; 0.4389 0.0486 0.2285; 0.4990 0.2729 0.1789; 0.3391 0.2127 0.4600; 0.5086 0.4141 0.4649; 0.3984 0.9142 0.6566; 0.5286 0.2377 0.7142; 0.3224 0.1777 0.9174; 0.4977 0.4307 0.9408; 0.3459 0.5067 0.2495; 0.4869 0.7675 0.1855; 0.3019 0.6864 0.4554; 0.5688 0.8957 0.4388; 0.2889 0.5038 0.6928; 0.4891 0.6957 0.7434; 0.2813 0.6953 0.0055; 0.5429 0.9173 0.9331; 0.7094 0.9733 0.2121; 0.8135 0.2360 0.1889; 0.6692 0.1596 0.4473; 0.8212 0.4032 0.4664; 0.7089 0.0036 0.6905; 0.8337 0.2449 0.7046; 0.6727 0.1591 0.9598; 0.8084 0.4009 0.9569; 0.6587 0.4917 0.2051; 0.8413 0.7423 0.1955; 0.6419 0.6550 0.4472; 0.8665 0.8842 0.4682; 0.6855 0.4979 0.6984; 0.7973 0.7329 0.7069; 0.6428 0.6501 0.9853; 0.9171 0.9021 0.9177"}}, "run_times": ["one phase's search with PET-MAD, and its r²SCAN+rVV10 relaxations in our DFT code, 6 runs (96 atoms): 195 to 791 s each on 8 vCPUs (AMD EPYC 9755, Intel Xeon).", "r²SCAN+rVV10 single points in our DFT code, with a search for lower electronic states and Bader charges (96 atoms): 520 s on 8 vCPUs (AMD EPYC 9755).", "the phases, bands and saddle relaxed again in r²SCAN, in our DFT code, with steps from PET-MAD (96 atoms): 84 s on 8 vCPUs (Intel Xeon 6975P-C).", "r²SCAN single points in our DFT code, with a search for lower electronic states (96 atoms): 74 s on 8 vCPUs (AMD EPYC 9755).", "the phases, bands and saddle relaxed again in PBEsol, in our DFT code, with steps from PET-MAD (96 atoms): 49 s on 8 vCPUs (AMD EPYC 9755).", "PBEsol single points in our DFT code, with a search for lower electronic states (96 atoms): 18 s on 8 vCPUs (AMD EPYC 9755).", "the phases, bands and saddle relaxed again in LDA, in our DFT code, with steps from PET-MAD (96 atoms): 43 s on 8 vCPUs (AMD EPYC 9755).", "LDA single points in our DFT code, with a search for lower electronic states (96 atoms): 17 s on 8 vCPUs (AMD EPYC 9755).", "HSE06 single points in our DFT code, with a search for lower electronic states (96 atoms): 13 s on one H100."]}